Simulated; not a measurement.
{"material": "Si₀.₀₉₃₇₅Ge₀.₉₀₆₂₅/Si on Si(001)", "family": "junctions of silicon, germanium and tin", "design": {"substrate": "Si", "face": "001", "first": "Si0.09375Ge0.90625", "second": "Si"}, "junction": "Si₀.₀₉₃₇₅Ge₀.₉₀₆₂₅/Si on Si(001)", "substrate": "Si", "face": "001", "method": "VASP. Each layer is strained to the substrate's lattice and relaxed in r²SCAN+rVV10. Its band edges are HSE06's, plus the shift that spin–orbit coupling gives the valence edge in r²SCAN. A superlattice of the two, relaxed in r²SCAN, lines them up. An alloy's conduction edge is the centre of its lowest unfolded valley. Its valence edge comes from the centre of its cell's three top levels, split again by the standard three-band formula, with its parents' calculated splitting under this strain and the cell's own strength of spin–orbit coupling.", "check_against_measurements": {"summary": "Against 19 measured junctions on (001), the barrier for holes missed by 0.10 eV on average, which passed narrowly. Most were measured by only one laboratory each, 17 have pure silicon as one side, and only three differ in tin, by up to 10%. The four barriers for electrons all join silicon to alloys with at most 35% germanium, so those in germanium-rich or tin alloys are unchecked, as are junctions of germanium with its tin alloys, the (110) face and the gaps.", "properties": {"barrier for holes": {"bar": "met", "least_change_taken_as_resolved": "0.2 eV"}, "barrier for electrons": {"bar": "missed, with only four measured junctions against the six needed, though those were 0.05 eV off on average", "least_change_taken_as_resolved": "0.2 eV"}}}, "limits": "The atoms are at rest and the interfaces abrupt. Each layer is taken as coherent and uniform, whether or not it could be grown so. This method's gaps are mostly too small, by up to about 0.3 eV in cubic III–V compounds, 0.5 in cubic II–VI ones and 0.9 in ZnO, so it can close a narrow gap that is really open. Against the centre of the top levels in cells of 256 atoms, in r²SCAN without spin–orbit coupling, an alloy's valence edge was mostly within 0.04 eV, but up to 0.12 too low in alloys of very unlike anions, whose highest, partly localised level lay up to 0.18 above it. The small cell also mixes the valleys, so the conduction edge can lie 0.3 eV above the cell's lowest level, and is then uncertain by about 0.1.", "definition": "A barrier is the step in energy that a carrier meets in passing from the first layer into the second, as the mean of the superlattice's two interfaces. For electrons it is the second layer's conduction edge less the first's, and for holes the first layer's valence edge less the second's.", "barriers_eV": {"HSE06": {"electrons": -0.343, "holes": 0.879}, "HSE06 with spin–orbit coupling": {"electrons": -0.343, "holes": 0.953}}, "alignment_as_calculated": "of type II, with electrons in the second layer and holes in the first, whose edges lie 0.17 eV apart (within the method's error of touching)", "first_layer": {"material": "Si0.09375Ge0.90625", "cell": "one special quasirandom structure of 32 atoms", "unstrained_a_by_Vegards_law_A": 5.63, "mean_strain_in_plane_percent": -3.52, "strain_along_growth_axis_percent": 2.54, "mean_tensile_stress_in_plane_GPa": -5.8, "mean_bond_lengths_A": {"Ge–Ge": 2.409, "Si–Ge": 2.373, "Si–Si": 2.336}, "band_gap_eV": {"HSE06": 0.603, "HSE06 with spin–orbit coupling": 0.513}, "HSE06_valleys_above_conduction_edge_eV": {"Δ": [0.0, 0.0, 0.57], "X": [0.18, 0.18, 0.7], "L": [0.22, 0.2, 0.21, 0.21], "Γ": [0.85]}, "splitting_of_top_two_valence_bands_from_its_parents_under_this_strain_eV": 0.146, "small_cells_own_highest_level_above_the_valence_edge_eV": 0.005, "structure_before_relaxing": {"cell_A": [[7.682, 0.0, 0.0], [0.0, 7.682, 0.0], [0.0, 0.0, 11.645]], "symbols": ["Si", "Si", "Ge", "Ge", "Ge", "Ge", "Ge", "Ge", "Ge", "Ge", "Ge", "Ge", "Ge", "Ge", "Ge", "Ge", "Ge", "Ge", "Si", "Ge", "Ge", "Ge", "Ge", "Ge", "Ge", "Ge", "Ge", "Ge", "Ge", "Ge", "Ge", "Ge"], "positions_A": [[0.0, 0.0, 0.728], [1.92, 0.0, 2.184], [1.92, 1.92, 3.639], [0.0, 1.92, 5.095], [0.0, 0.0, 6.551], [1.92, 0.0, 8.006], [1.92, 1.92, 9.462], [0.0, 1.92, 10.918], [0.0, 3.841, 0.728], [1.92, 3.841, 2.184], [1.92, 5.762, 3.639], [0.0, 5.762, 5.095], [0.0, 3.841, 6.551], [1.92, 3.841, 8.006], [1.92, 5.762, 9.462], [0.0, 5.762, 10.918], [3.841, 0.0, 0.728], [5.762, 0.0, 2.184], [5.762, 1.92, 3.639], [3.841, 1.92, 5.095], [3.841, 0.0, 6.551], [5.762, 0.0, 8.006], [5.762, 1.92, 9.462], [3.841, 1.92, 10.918], [3.841, 3.841, 0.728], [5.762, 3.841, 2.184], [5.762, 5.762, 3.639], [3.841, 5.762, 5.095], [3.841, 3.841, 6.551], [5.762, 3.841, 8.006], [5.762, 5.762, 9.462], [3.841, 5.762, 10.918]]}, "structure_after_relaxing": {"cell_A": [[7.682, 0.0, 0.0], [0.0, 7.682, 0.0], [0.0, 0.0, 11.546]], "symbols": ["Si", "Si", "Ge", "Ge", "Ge", "Ge", "Ge", "Ge", "Ge", "Ge", "Ge", "Ge", "Ge", "Ge", "Ge", "Ge", "Ge", "Ge", "Si", "Ge", "Ge", "Ge", "Ge", "Ge", "Ge", "Ge", "Ge", "Ge", "Ge", "Ge", "Ge", "Ge"], "positions_A": [[0.02, 0.003, 0.75], [1.896, 0.001, 2.141], [1.916, 1.89, 3.577], [-0.022, 1.917, 5.02], [-0.002, 0.005, 6.487], [1.92, 0.004, 7.934], [1.916, 1.917, 9.39], [0.003, 1.889, 10.855], [-0.005, 3.838, 0.727], [1.92, 3.842, 2.164], [1.916, 5.794, 3.578], [0.005, 5.765, 5.045], [0.001, 3.836, 6.481], [1.916, 3.837, 7.939], [1.916, 5.765, 9.388], [-0.001, 5.793, 10.859], [3.82, 0.003, 0.75], [5.788, 0.026, 2.166], [5.764, 1.914, 3.603], [3.862, 1.913, 5.016], [3.843, 0.005, 6.488], [5.762, 0.001, 7.936], [5.767, 1.913, 9.393], [3.839, 1.916, 10.831], [3.846, 3.838, 0.727], [5.762, 3.813, 2.189], [5.764, 5.765, 3.603], [3.835, 5.769, 5.04], [3.84, 3.836, 6.482], [5.766, 3.841, 7.942], [5.767, 5.769, 9.391], [3.843, 5.766, 10.835]]}}, "second_layer": {"material": "Si", "cell": "four atoms", "unstrained_a_by_Vegards_law_A": 5.432, "mean_strain_in_plane_percent": 0.0, "strain_along_growth_axis_percent": 0.0, "mean_tensile_stress_in_plane_GPa": 0.0, "mean_bond_lengths_A": {"Si–Si": 2.352}, "band_gap_eV": {"HSE06": 1.138, "HSE06 with spin–orbit coupling": 1.123}, "HSE06_valleys_above_conduction_edge_eV": {"Δ": [-0.0, -0.0, 0.0], "X": [0.15, 0.15, 0.15], "L": [1.1, 1.1, 1.1, 1.1], "Γ": [2.18]}, "r2SCAN_splitting_of_top_two_valence_bands_eV": 0.0, "structure_before_relaxing": {"cell_A": [[3.841, 0.0, 0.0], [0.0, 3.841, 0.0], [0.0, 0.0, 5.432]], "symbols": ["Si", "Si", "Si", "Si"], "positions_A": [[0.0, 0.0, 0.679], [1.92, 0.0, 2.037], [1.92, 1.92, 3.395], [0.0, 1.92, 4.753]]}, "structure_after_relaxing": {"cell_A": [[3.841, 0.0, 0.0], [0.0, 3.841, 0.0], [0.0, 0.0, 5.432]], "symbols": ["Si", "Si", "Si", "Si"], "positions_A": [[0.0, 0.0, 0.679], [1.92, 0.0, 2.037], [1.92, 1.92, 3.395], [0.0, 1.92, 4.753]]}}, "superlattice_before_relaxing": {"cell_A": [[7.682, 0.0, 0.0], [0.0, 7.682, 0.0], [0.0, 0.0, 33.614]], "symbols": ["Si", "Si", "Ge", "Ge", "Ge", "Ge", "Ge", "Ge", "Ge", "Ge", "Ge", "Ge", "Ge", "Ge", "Ge", "Ge", "Ge", "Ge", "Si", "Ge", "Ge", "Ge", "Ge", "Ge", "Ge", "Ge", "Ge", "Ge", "Ge", "Ge", "Ge", "Ge", "Si", "Si", "Ge", "Ge", "Ge", "Ge", "Ge", "Ge", "Ge", "Ge", "Si", "Ge", "Ge", "Ge", "Ge", "Ge", "Si", "Si", "Si", "Si", "Si", "Si", "Si", "Si", "Si", "Si", "Si", "Si", "Si", "Si", "Si", "Si", "Si", "Si", "Si", "Si", "Si", "Si", "Si", "Si", "Si", "Si", "Si", "Si", "Si", "Si", "Si", "Si", "Si", "Si", "Si", "Si", "Si", "Si", "Si", "Si", "Si", "Si", "Si", "Si", "Si", "Si", "Si", "Si"], "positions_A": [[0.02, 0.003, 0.75], [1.896, 0.001, 2.141], [1.916, 1.89, 3.577], [7.66, 1.917, 5.02], [7.68, 0.005, 6.487], [1.92, 0.004, 7.934], [1.916, 1.917, 9.39], [0.003, 1.889, 10.855], [7.677, 3.838, 0.727], [1.92, 3.842, 2.164], [1.916, 5.794, 3.578], [0.005, 5.765, 5.045], [0.001, 3.836, 6.481], [1.916, 3.837, 7.939], [1.916, 5.765, 9.388], [7.681, 5.793, 10.859], [3.82, 0.003, 0.75], [5.788, 0.026, 2.166], [5.764, 1.914, 3.603], [3.862, 1.913, 5.016], [3.843, 0.005, 6.488], [5.762, 0.001, 7.936], [5.767, 1.913, 9.393], [3.839, 1.916, 10.831], [3.846, 3.838, 0.727], [5.762, 3.813, 2.189], [5.764, 5.765, 3.603], [3.835, 5.769, 5.04], [3.84, 3.836, 6.482], [5.766, 3.841, 7.942], [5.767, 5.769, 9.391], [3.843, 5.766, 10.835], [0.02, 0.003, 12.296], [1.896, 0.001, 13.687], [1.916, 1.89, 15.123], [7.66, 1.917, 16.566], [7.677, 3.838, 12.273], [1.92, 3.842, 13.71], [1.916, 5.794, 15.124], [0.005, 5.765, 16.591], [3.82, 0.003, 12.296], [5.788, 0.026, 13.712], [5.764, 1.914, 15.148], [3.862, 1.913, 16.561], [3.846, 3.838, 12.273], [5.762, 3.813, 13.735], [5.764, 5.765, 15.149], [3.835, 5.769, 16.586], [0.0, 0.0, 17.997], [1.92, 0.0, 19.355], [1.92, 1.92, 20.713], [0.0, 1.92, 22.071], [0.0, 0.0, 23.429], [1.92, 0.0, 24.787], [1.92, 1.92, 26.145], [0.0, 1.92, 27.503], [0.0, 0.0, 28.861], [1.92, 0.0, 30.219], [1.92, 1.92, 31.577], [0.0, 1.92, 32.935], [0.0, 3.841, 17.997], [1.92, 3.841, 19.355], [1.92, 5.762, 20.713], [0.0, 5.762, 22.071], [0.0, 3.841, 23.429], [1.92, 3.841, 24.787], [1.92, 5.762, 26.145], [0.0, 5.762, 27.503], [0.0, 3.841, 28.861], [1.92, 3.841, 30.219], [1.92, 5.762, 31.577], [0.0, 5.762, 32.935], [3.841, 0.0, 17.997], [5.762, 0.0, 19.355], [5.762, 1.92, 20.713], [3.841, 1.92, 22.071], [3.841, 0.0, 23.429], [5.762, 0.0, 24.787], [5.762, 1.92, 26.145], [3.841, 1.92, 27.503], [3.841, 0.0, 28.861], [5.762, 0.0, 30.219], [5.762, 1.92, 31.577], [3.841, 1.92, 32.935], [3.841, 3.841, 17.997], [5.762, 3.841, 19.355], [5.762, 5.762, 20.713], [3.841, 5.762, 22.071], [3.841, 3.841, 23.429], [5.762, 3.841, 24.787], [5.762, 5.762, 26.145], [3.841, 5.762, 27.503], [3.841, 3.841, 28.861], [5.762, 3.841, 30.219], [5.762, 5.762, 31.577], [3.841, 5.762, 32.935]]}, "superlattice_after_relaxing": {"cell_A": [[7.682, 0.0, 0.0], [0.0, 7.682, 0.0], [0.0, 0.0, 33.614]], "symbols": ["Si", "Si", "Ge", "Ge", "Ge", "Ge", "Ge", "Ge", "Ge", "Ge", "Ge", "Ge", "Ge", "Ge", "Ge", "Ge", "Ge", "Ge", "Si", "Ge", "Ge", "Ge", "Ge", "Ge", "Ge", "Ge", "Ge", "Ge", "Ge", "Ge", "Ge", "Ge", "Si", "Si", "Ge", "Ge", "Ge", "Ge", "Ge", "Ge", "Ge", "Ge", "Si", "Ge", "Ge", "Ge", "Ge", "Ge", "Si", "Si", "Si", "Si", "Si", "Si", "Si", "Si", "Si", "Si", "Si", "Si", "Si", "Si", "Si", "Si", "Si", "Si", "Si", "Si", "Si", "Si", "Si", "Si", "Si", "Si", "Si", "Si", "Si", "Si", "Si", "Si", "Si", "Si", "Si", "Si", "Si", "Si", "Si", "Si", "Si", "Si", "Si", "Si", "Si", "Si", "Si", "Si"], "positions_A": [[0.02, 0.005, 0.725], [1.895, 0.002, 2.121], [1.917, 1.888, 3.562], [7.66, 1.917, 5.009], [7.679, 0.005, 6.48], [1.92, 0.005, 7.93], [1.915, 1.917, 9.391], [0.004, 1.889, 10.86], [7.677, 3.837, 0.7], [1.921, 3.841, 2.145], [1.916, 5.795, 3.562], [0.005, 5.765, 5.033], [0.001, 3.835, 6.475], [1.916, 3.836, 7.936], [1.916, 5.765, 9.39], [7.682, 5.794, 10.865], [3.821, 0.004, 0.724], [5.789, 0.027, 2.146], [5.765, 1.914, 3.587], [3.862, 1.913, 5.004], [3.844, 0.005, 6.481], [5.762, 0.001, 7.934], [5.767, 1.913, 9.395], [3.839, 1.916, 10.836], [3.846, 3.837, 0.698], [5.761, 3.813, 2.17], [5.764, 5.766, 3.587], [3.835, 5.768, 5.029], [3.84, 3.835, 6.476], [5.766, 3.841, 7.94], [5.767, 5.77, 9.393], [3.843, 5.767, 10.84], [0.02, 0.004, 12.304], [1.895, 0.001, 13.699], [1.915, 1.888, 15.138], [7.66, 1.915, 16.591], [7.677, 3.838, 12.282], [1.92, 3.842, 13.724], [1.915, 5.795, 15.14], [0.005, 5.766, 16.616], [3.82, 0.003, 12.305], [5.789, 0.027, 13.723], [5.766, 1.913, 15.164], [3.862, 1.909, 16.581], [3.846, 3.838, 12.283], [5.762, 3.813, 13.749], [5.765, 5.767, 15.164], [3.835, 5.772, 16.607], [-0.004, 0.006, 18.01], [1.92, 0.007, 19.354], [1.921, 1.922, 20.716], [-0.001, 1.922, 22.072], [-0.0, -0.001, 23.428], [1.92, -0.0, 24.788], [1.921, 1.921, 26.147], [-0.0, 1.922, 27.505], [0.001, -0.001, 28.86], [1.92, -0.002, 30.219], [1.916, 1.916, 31.578], [0.004, 1.891, 32.942], [0.002, 3.835, 17.999], [1.922, 3.834, 19.348], [1.921, 5.76, 20.705], [0.001, 5.76, 22.068], [0.0, 3.842, 23.43], [1.92, 3.841, 24.788], [1.921, 5.761, 26.147], [-0.0, 5.76, 27.504], [-0.001, 3.842, 28.866], [1.917, 3.843, 30.228], [1.916, 5.766, 31.588], [-0.002, 5.791, 32.951], [3.844, 0.006, 18.008], [5.761, 0.001, 19.36], [5.76, 1.923, 20.713], [3.841, 1.922, 22.073], [3.841, -0.001, 23.429], [5.761, -0.0, 24.788], [5.761, 1.921, 26.147], [3.841, 1.923, 27.507], [3.841, -0.001, 28.862], [5.763, -0.0, 30.216], [5.767, 1.91, 31.584], [3.838, 1.914, 32.921], [3.838, 3.835, 17.988], [5.759, 3.84, 19.346], [5.76, 5.759, 20.711], [3.839, 5.761, 22.069], [3.84, 3.842, 23.43], [5.761, 3.842, 24.788], [5.761, 5.761, 26.147], [3.841, 5.759, 27.507], [3.842, 3.842, 28.872], [5.765, 3.841, 30.234], [5.767, 5.772, 31.586], [3.844, 5.768, 32.93]]}, "run_times": ["r²SCAN+rVV10 relaxation of a strained layer in VASP, 2 runs (4 to 32 atoms): 43 to 1,621 s each on 16 vCPUs (AMD EPYC).", "r²SCAN and HSE06 levels of a strained layer in VASP, 2 runs (4 to 32 atoms): 32 to 3,326 s each on 16 vCPUs (AMD EPYC, Intel Xeon).", "r²SCAN levels of a strained layer, without and with spin–orbit coupling, in VASP, 2 runs (4 to 32 atoms): 29 to 1,224 s each on 16 vCPUs (AMD EPYC, Intel Xeon).", "r²SCAN relaxation of the superlattice in VASP (96 atoms): 467 s on 60 vCPUs (AMD EPYC)."]}